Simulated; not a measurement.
{"formula": "HfO2", "space_group": "P2_1/c", "property": "relaxed structure and ground state", "method": {"name": "PBEsol", "program": "dft", "in_general": "The crystal is relaxed with density functional theory in a plane-wave PAW code, using PBEsol, a GGA functional, with spin. DFT starts from a learned potential's guess (PET-MAD or PET-OMat) where that lies near the starting structure, and from the starting structure too where the guess goes far. A few collinear magnetic orders are tried wherever a moment survives, and the relaxation keeps the starting symmetry unless such an order lowers it. All this is at 0 K, for perfectly ordered crystals, without zero-point energy, spin–orbit coupling, a Hubbard U or long-range dispersion forces."}, "values": {"volume_Å3_per_atom": 11.42, "density_g_per_cm3": 10.2, "formation_energy_eV_per_atom": -3.565, "band_gap_eV": 3.97, "least_direct_gap_eV": 4.04, "magnetic_order": "none"}, "structure": {"cell": {"a": 5.096, "b": 5.177, "c": 5.27, "beta": 99.62}, "sites": [["Hf", "4e", 0.2228, 0.0429, 0.2918], ["O", "4e", 0.0528, 0.7418, 0.52], ["O", "4e", 0.4288, 0.1627, 0.6591]], "relaxed_in": "PBEsol", "starting_structure": "a measured one from the Crystallography Open Database", "before_relaxation": {"space_group": "P2_1/c", "cell": {"a": 5.118, "b": 5.186, "c": 5.284, "beta": 99.35}, "sites": [["Hf", "4e", 0.2245, 0.0397, 0.292], ["O", "4e", 0.0513, 0.7419, 0.5199], ["O", "4e", 0.4258, 0.1684, 0.6533]]}}, "measured": ["Measured at an unlisted temperature: a = 5.118 Å, b = 5.186 Å, c = 5.284 Å and β = 99.35° (Journal of Solid State Chemistry 179, 512, 2006; COD 1528988). The relaxed volume is 0.9% smaller. In the measured cell, the relaxed fractional coordinates put every atom within 0.05 Å of its measured place."], "notes_on_the_results": {"notes": ["Relaxed HfO₂: space group P2_1/c, 12 atoms in the primitive cell, 11.42 Å³ per atom, 10.20 g/cm³", "Neighbours: Hf has 7 O at 2.04 to 2.23 Å. O1 has 4 Hf (1 at 2.14, 1 at 2.16 and 2 at 2.23 Å). O2 has 3 Hf (1 at 2.04, 1 at 2.05 and 1 at 2.13 Å). The shortest Hf–Hf distance is 3.30 Å.", "Formation energy: −3.565 eV per atom, from hcp Hf (space group P6_3/mmc) and O₂ molecules.", "Magnetism: no moments survive from a start with parallel spins.", "Band gap (PBEsol): 3.97 eV, indirect, from Γ to the zone-boundary point k = (0.5, 0, 0). The least direct gap is 4.04 eV, at a point near k = (0.46, 0, 0.13). Here k is in the reciprocal axes of the conventional cell."]}, "run_times": {"this_calculation": ["PBEsol single point, 2 runs (12 atoms): 16 s (280 k-points) and 22 s (72 k-points, spin-polarised) on 4 vCPUs (Intel Xeon).", "PBEsol relaxation (12 atoms, 72 k-points, 8 steps): 50 s on 4 vCPUs (Intel Xeon).", "PBEsol single point with band energies, 4 runs (12 atoms, 72 k-points): from 6 s (bands at 11 k-points) to 26 s (bands at 147 k-points) on 4 vCPUs (Intel Xeon), summing to 45 s.", "Together these used 8.9 vCPU-minutes."]}}